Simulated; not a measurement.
{"formula": "BaCa2In6O12", "space_group": "P-6", "property": "refractive index and optical absorption", "method": {"name": "r²SCAN by independent particles, moved to HSE06's gap, without excitons, local fields, phonons or spin–orbit coupling", "program": "dft", "known_error": "In our tests on 54 crystals with direct gaps over 1.2 eV, it missed the refractive index measured below the gap by 3% on average, while Abbe numbers were about a quarter too high, and absorption near the edge was often only half the measured."}, "notes": ["The onsets share the error of HSE06's gap. In our tests on 31 oxides and halides of Zn, Cd, Ga, In, Ge, Sn or Sb, HSE06's gap was nearly always narrower than the measured one, by 0.55 eV on average.", "The remaining notes are on the crystal's structure and ground state.", "The gap in r²SCAN is typically 20 to 30% too narrow, by our tests."], "structure": {"cell": {"a": 9.907, "c": 3.249}, "sites": [["Ba", "1a", 0, 0, 0], ["Ca", "1c", "1/3", "2/3", 0], ["Ca", "1f", "2/3", "1/3", 0.5], ["In", "3j", 0.005, 0.3531, 0], ["In", "3k", 0.3525, 0.3482, 0.5], ["O", "3j", 0.1126, 0.8019, 0], ["O", "3j", 0.5316, 0.3975, 0], ["O", "3k", 0.1304, 0.5285, 0.5], ["O", "3k", 0.2859, 0.1017, 0.5]], "relaxed_in": "r²SCAN", "starting_structure": "a calculated one from the Materials Project"}, "values": {"refractive_index_at_long_wavelengths": 1.99, "electronic_permittivity": 3.95, "refractive_index_at_589_nm": 2.03, "refractive_index_at_589_nm_by_polarisation": {"across c": 2.03, "along c": 2.05}, "birefringence_at_long_wavelengths": 0.02, "birefringence_at_589_nm": 0.019, "abbe_number": 29, "onset_of_direct_absorption_at_1_per_μm_eV": 3.89, "onset_above_band_gap_eV": 0.28, "onset_of_direct_absorption_at_10_per_μm_eV": 4.62, "direct_absorption_at_589_nm_per_μm": 0, "efficiency_of_an_ideal_solar_cell_0.5_μm_thick_by_direct_absorption_percent": 0.2}, "ground_state": {"method": "r²SCAN", "program": "dft", "energy_above_hull_meV_per_atom": 0, "magnetic_order": "none"}, "notes_on_the_results": {"notes": ["Every transition is moved up by 0.86 eV, which makes the least direct gap 3.62 eV, as in HSE06. That is also its band gap, to within 0.02 eV.", "The transition across r²SCAN's least direct gap, at Γ, is forbidden or nearly so: its Kane energy 2|p|²/m is under 0.01 eV. The first transition at that point whose mean Kane energy is 1 eV or more lies 0.15 eV higher.", "Some polarisation reaches 1 per μm at 3.84 eV, and at 4.02 eV all of them do, a spread of 0.18 eV. By axis, it is first reached at 3.84 eV across c and 4.02 eV along c.", "Up to 11 eV, the mean ε₂, smoothed, has peaks of 4.3 at 8.7 eV and 4.6 at 10.7 eV.", "The remaining notes are on the crystal's structure and ground state.", "The crystal's relaxation began in space group P3 with 21 atoms in the primitive cell, and ended within 0.03 Å of the higher symmetry of space group P-6."]}, "run_times": {"this_property": ["HSE06 single point with band energies (21 atoms, 63 k-points, bands at 5 k-points): 51 s on 16 vCPUs (AMD EPYC).", "r²SCAN single point with independent-particle optics, 2 runs (21 atoms, 81 k-points): 33 s (1 k-point for the optics, 48 empty bands) and 22 min (76 empty bands) on 4 vCPUs (AMD EPYC).", "Together these used 1.8 vCPU-hours."]}}